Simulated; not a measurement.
{"formula": "Sr3Pd7In2", "space_group": "R-3m", "property": "Bader charges", "method": {"name": "r²SCAN, with Bader's analysis of the density", "program": "our DFT code", "known_error": "In our tests on over 100 crystals, our DFT code's and VASP's mean charges of an element differed by 0.01 e in the median, and by about 0.3 e at most, in perchlorates, where our DFT code's match a calculation with all the electrons."}, "notes": ["A Bader charge is not an oxidation state: in a salt it's usually smaller, and in an alloy it also counts how the atoms share the space.", "Our own script averages the atoms' charges, and gives any maximum of the density on a bond between two like atoms of a non-metal or metalloid to those atoms.", "Electrons between the atoms, as in an electride, count as an atom's unless the density has a maximum there."], "values": {"mean_charges_e": {"Sr": 1.35, "Pd": -0.68, "In": 0.37}, "mean_basin_volumes_Å3": {"Sr": 18.9, "Pd": 22.2, "In": 18.6}}, "structure": {"cell": {"a": 5.744, "c": 26.147}, "sites": [["Sr", "3a", 0, 0, 0], ["Sr", "6c", 0, 0, 0.1401], ["Pd", "3b", 0, 0, 0.5], ["Pd", "18h", 0.1657, 0.8343, 0.4153], ["In", "6c", 0, 0, 0.3325]], "relaxed_in": "r²SCAN", "starting_structure": "a calculated one from the Alexandria database"}, "ground_state": {"method": "r²SCAN", "program": "our DFT code", "energy_above_hull_meV_per_atom": 31, "magnetic_order": "none"}, "run_times": {"this_property": ["Our DFT code, r²SCAN single point with Bader charges (12 atoms, 392 k-points): 43 s on 4 vCPUs (Intel Xeon)."]}}